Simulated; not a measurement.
{"material": "amorphous SiO₂/largely crystalline HfO₂ with an oxide layer of 75% Mg and 25% Ga", "family": "dipole layers between amorphous silica and largely crystalline hafnia", "design": {"dopant": "Ga", "codopant": "Mg", "share": 75}, "added_cations_1e14_per_cm2": {"Ga": 1.81, "Mg": 5.44}, "method": "Learned potentials made this structure. NEP89 quenched the two films, and PET-MAD relaxed them, and then, with every mass set to 25 u, melted the middle of the stack at 5000 K, held it at 3200 K for 4.5 ps, cooled it to 1400 K in 9 ps and then to 100 K, and relaxed it. r²SCAN at 500 eV (PAW, Γ point, dipole correction) then relaxed it for up to 12 steps, towards 0.12 eV/Å. Atoms tagged 0 stayed where the potentials put them, and those tagged 2 moved as one body. The undoped stacks' and crystalline oxides' values were calculated beforehand in the DFT code, with the same PAW files. A threshold shift is the vacuum step of a blank, which is the same stack with a layer of HfO₂, less this stack's.", "check_against_measurements": "This method missed its check: for six elements, differences between mean shifts were 0.32 V off, where 0.25 was allowed and predicting no change gives 0.44. That supports a large change's direction, and not its size. The other quantities are unchecked. No measured shift was compared for Ga.", "limits": "There is no silicon channel, gate metal or fixed charge, and the layer was put at the interface by hand. The potentials have no explicit long-range electrostatics. PET-MAD's energies favour large dipoles more than r²SCAN's do, so it probably exaggerates differences between layers. The slab's free faces can set its gap. The melt's height is fixed by an assumed volume for each oxide, which the added thickness mostly repeats.", "note": "This is one small glass. Its step scatters from glass to glass by 0.6 to 1.2 V, depending on the layer, so only the mean of many is a prediction. A state's shares are as the DFT code divides it among the atoms, and another division would give other shares.", "zero_of_the_shifts": "The blank only adds HfO₂ to HfO₂, which should shift nothing, yet its vacuum step lies 0.26 ± 0.05 V from that of the stack with no layer, for an unknown cause. So the zero of these shifts is unsure by about that much, and those from the blank were mostly more negative than the measured ones. This layer's mean shift is negative from the blank and positive from the stack with no layer, so the calculation doesn't show which way it moves a threshold.", "threshold_shift_of_all_cells_V": {"mean": -0.257, "standard_error": 0.077, "cells": 128, "mean_from_the_stack_with_no_layer": 0.007}, "r2SCAN": {"vacuum_step_hafnia_less_silica_eV": -1.194, "slab_gap_eV": 3.978, "highest_filled_state_shares": {"Si": 0.03, "O": 0.94, "Hf": 0.0, "Mg": 0.02, "Ga": 0.0}, "lowest_empty_state_shares": {"Si": 0.0, "O": 0.38, "Hf": 0.62, "Mg": 0.0, "Ga": 0.0}, "threshold_shift_V": 0.233, "largest_force_left_eV_per_angstrom": 0.038, "dopants": {"Ga": {"effective_coordination_number": 3.93, "oxygen_bond_angstrom": 1.848, "share_of_its_oxygens_on_Si": 0.75, "share_of_its_oxygens_on_Hf": 0.12}, "Mg": {"effective_coordination_number": 4.31, "oxygen_bond_angstrom": 2.022, "share_of_its_oxygens_on_Si": 0.48, "share_of_its_oxygens_on_Hf": 0.7}}, "Si_O_Si_bridges": 38, "oxygens_on_one_Si": 19, "O_O_bonds": 0}, "structure_from_the_learned_potentials": {"cell_angstrom": [10.5, 10.5, 28.0], "elements": "Si O Si O O Si Si O Si O O O O Si O Si O O O O Si O Si O O Si Si Si O O O O Si O O Si O O O Si O O O Si O Si O O O O O O O Si Si O O O O O O O Si Si Si O Si O O Si O O Hf Hf Hf Hf Hf O O O Hf Hf O Hf Hf O O O O O O Hf O O O O O O Hf Hf O Hf O O O O O O Hf O O O Hf O Hf O Hf Hf O O O O O Hf O Hf O O O O O Hf Hf O Hf Hf O O O O O O O O Mg O Mg Mg Mg O O O O Ga O O O O Ga Mg Mg", "tags": "11110010100100000000010111100001010100101010001010110011000111111111001122212222211122112112121211111212111212122212112122121212122112212111212211111111111111111", "positions_angstrom": [[7.061, 4.79, 9.033], [3.952, 4.382, 14.898], [9.235, 0.07, 11.264], [7.967, 0.364, 10.311], [0.617, 8.298, 5.717], [5.634, 7.336, 8.398], [2.735, 5.378, 15.132], [6.863, 6.361, 8.847], [7.404, 10.101, 15.337], [8.092, 10.269, 7.794], [0.619, 5.64, 5.853], [5.034, 7.752, 9.83], [3.835, 1.949, 5.227], [0.667, 4.243, 6.683], [4.625, 6.351, 7.572], [8.202, 0.136, 6.199], [4.425, 3.103, 7.468], [7.179, 9.641, 5.387], [0.771, 4.534, 8.282], [8.822, 2.155, 8.428], [4.677, 1.736, 8.307], [5.713, 4.116, 9.606], [8.435, 2.931, 7.061], [1.966, 8.69, 9.95], [8.731, 6.544, 12.045], [5.348, 3.2, 10.89], [2.765, 1.547, 10.807], [1.352, 7.004, 6.313], [7.817, 1.752, 6.076], [5.42, 7.312, 5.226], [9.778, 3.491, 6.361], [10.496, 10.328, 10.31], [3.579, 0.453, 5.87], [6.392, 3.407, 14.194], [2.006, 3.444, 6.25], [2.032, 7.492, 11.006], [9.753, 10.49, 5.719], [1.272, 7.04, 7.947], [3.103, 7.526, 12.203], [5.799, 8.831, 5.792], [4.176, 2.141, 9.962], [2.869, 7.014, 5.765], [0.652, 7.58, 11.956], [7.788, 0.97, 8.842], [6.238, 1.427, 8.631], [0.658, 9.84, 6.215], [8.127, 4.566, 10.229], [2.009, 0.063, 5.66], [10.0, 4.24, 12.015], [0.725, 9.852, 7.824], [5.738, 6.288, 13.302], [2.12, 5.116, 16.606], [3.978, 0.544, 7.448], [3.627, 3.347, 6.073], [9.592, 7.8, 12.582], [2.278, 0.689, 9.521], [5.976, 8.555, 7.385], [4.214, 4.76, 5.474], [7.401, 4.099, 7.584], [10.049, 7.772, 14.138], [8.97, 9.208, 12.107], [4.429, 4.057, 11.887], [9.279, 5.314, 11.085], [0.946, 5.921, 9.073], [5.81, 2.148, 15.105], [6.495, 2.388, 11.566], [1.225, 9.984, 9.35], [10.095, 6.13, 9.915], [4.566, 9.791, 5.309], [4.319, 6.324, 5.969], [9.43, 1.365, 12.218], [2.116, 6.092, 10.189], [6.829, 4.49, 21.243], [9.416, 2.737, 22.341], [4.166, 9.739, 22.334], [10.166, 1.708, 15.608], [9.418, 9.736, 22.339], [8.269, 0.99, 22.767], [5.42, 6.238, 20.758], [2.698, 6.239, 20.954], [1.582, 4.49, 21.245], [5.038, 6.221, 18.655], [4.359, 4.425, 18.363], [0.043, 2.512, 18.64], [9.415, 6.236, 22.341], [5.46, 4.492, 22.718], [6.65, 7.837, 19.083], [1.416, 4.32, 19.044], [0.209, 7.992, 22.707], [3.947, 9.596, 18.185], [1.675, 9.538, 13.807], [1.582, 7.99, 21.238], [9.09, 8.343, 17.644], [8.268, 4.49, 22.769], [1.593, 5.519, 14.019], [0.209, 4.485, 22.715], [1.345, 7.633, 16.335], [1.126, 1.896, 14.054], [1.159, 6.264, 18.134], [2.6, 0.593, 17.499], [1.441, 0.912, 19.161], [6.831, 7.985, 21.239], [3.956, 1.978, 17.948], [2.695, 2.742, 20.957], [6.445, 1.042, 19.137], [1.38, 2.252, 16.952], [9.79, 5.63, 18.035], [0.171, 2.732, 20.759], [2.751, 0.656, 14.004], [7.95, 6.236, 20.947], [3.205, 6.922, 18.349], [5.416, 2.748, 20.758], [6.832, 0.99, 21.239], [2.695, 9.74, 20.946], [10.27, 9.695, 18.679], [5.458, 0.991, 22.706], [1.665, 7.563, 13.896], [5.886, 9.719, 18.519], [8.269, 7.982, 22.767], [0.66, 10.239, 16.959], [7.945, 2.741, 20.953], [3.019, 7.993, 22.764], [1.661, 2.604, 11.23], [4.166, 2.741, 22.344], [1.053, 8.079, 19.114], [1.58, 0.989, 21.24], [9.363, 0.946, 18.911], [3.019, 0.988, 22.765], [9.362, 2.905, 17.054], [0.168, 9.741, 20.754], [5.46, 7.99, 22.71], [3.379, 8.126, 16.684], [5.684, 2.873, 18.499], [3.018, 4.493, 22.774], [4.167, 6.24, 22.343], [8.135, 6.543, 17.929], [5.418, 9.735, 20.751], [6.644, 10.108, 16.78], [3.151, 10.022, 15.832], [6.342, 2.684, 16.579], [0.175, 6.235, 20.76], [7.192, 8.697, 14.655], [0.209, 0.985, 22.713], [7.942, 9.737, 20.957], [7.749, 2.262, 13.037], [4.309, 1.685, 14.873], [6.38, 7.006, 15.053], [10.143, 8.784, 15.871], [7.997, 3.878, 15.847], [6.794, 4.789, 18.94], [7.593, 5.82, 16.209], [9.059, 2.832, 14.475], [3.317, 0.761, 12.096], [5.11, 4.604, 13.497], [5.294, 7.29, 16.898], [6.81, 0.943, 14.527], [3.401, 6.968, 14.988], [9.018, 10.489, 15.468], [0.309, 2.678, 12.461], [2.751, 3.62, 17.661], [4.996, 7.109, 11.652]]}, "structure_after_r2SCAN": {"cell_angstrom": [10.5, 10.5, 28.0], "elements": "Si O Si O O Si Si O Si O O O O Si O Si O O O O Si O Si O O Si Si Si O O O O Si O O Si O O O Si O O O Si O Si O O O O O O O Si Si O O O O O O O Si Si Si O Si O O Si O O Hf Hf Hf Hf Hf O O O Hf Hf O Hf Hf O O O O O O Hf O O O O O O Hf Hf O Hf O O O O O O Hf O O O Hf O Hf O Hf Hf O O O O O Hf O Hf O O O O O Hf Hf O Hf Hf O O O O O O O O Mg O Mg Mg Mg O O O O Ga O O O O Ga Mg Mg", "tags": "11110010100100000000010111100001010100101010001010110011000111111111001122212222211122112112121211111212111212122212112122121212122112212111212211111111111111111", "positions_angstrom": [[7.04, 4.791, 9.026], [4.064, 4.692, 14.86], [9.244, 0.141, 11.242], [7.958, 0.377, 10.309], [0.617, 8.298, 5.717], [5.634, 7.336, 8.398], [2.813, 5.657, 15.02], [6.863, 6.361, 8.847], [7.385, 10.363, 15.171], [8.092, 10.269, 7.794], [0.619, 5.64, 5.853], [5.028, 7.833, 9.787], [3.835, 1.949, 5.227], [0.667, 4.243, 6.683], [4.625, 6.351, 7.572], [8.202, 0.136, 6.199], [4.425, 3.103, 7.468], [7.179, 9.641, 5.387], [0.771, 4.534, 8.282], [8.822, 2.155, 8.428], [4.677, 1.736, 8.307], [5.676, 4.155, 9.586], [8.435, 2.931, 7.061], [1.982, 8.732, 9.888], [8.697, 6.63, 11.982], [5.309, 3.226, 10.855], [2.75, 1.598, 10.738], [1.352, 7.004, 6.313], [7.817, 1.752, 6.076], [5.42, 7.312, 5.226], [9.778, 3.491, 6.361], [10.504, 10.359, 10.304], [3.579, 0.453, 5.87], [6.443, 3.658, 14.02], [2.006, 3.444, 6.25], [1.992, 7.556, 10.961], [9.753, 10.49, 5.719], [1.272, 7.04, 7.947], [3.065, 7.693, 12.141], [5.799, 8.831, 5.792], [4.165, 2.171, 9.925], [2.869, 7.014, 5.765], [0.605, 7.692, 11.888], [7.788, 0.97, 8.842], [6.238, 1.427, 8.631], [0.658, 9.84, 6.215], [8.103, 4.581, 10.232], [2.009, 0.063, 5.66], [10.066, 4.385, 11.917], [0.725, 9.852, 7.824], [5.732, 6.496, 13.157], [2.163, 5.463, 16.486], [3.978, 0.544, 7.448], [3.627, 3.347, 6.073], [9.556, 7.882, 12.53], [2.245, 0.758, 9.456], [5.976, 8.555, 7.385], [4.214, 4.76, 5.474], [7.401, 4.099, 7.584], [10.012, 7.876, 14.084], [8.955, 9.306, 12.104], [4.375, 4.038, 11.873], [9.25, 5.405, 11.017], [0.917, 5.933, 9.061], [5.813, 2.422, 14.936], [6.477, 2.409, 11.479], [1.221, 10.026, 9.33], [10.026, 6.206, 9.819], [4.566, 9.791, 5.309], [4.319, 6.324, 5.969], [9.443, 1.478, 12.131], [2.047, 6.118, 10.215], [6.844, 4.864, 21.052], [9.432, 3.11, 22.151], [4.181, 10.113, 22.144], [10.172, 1.961, 15.499], [9.434, 10.11, 22.148], [8.285, 1.364, 22.576], [5.435, 6.611, 20.568], [2.713, 6.613, 20.763], [1.598, 4.864, 21.055], [5.042, 6.561, 18.493], [4.369, 4.762, 18.252], [0.063, 2.892, 18.452], [9.431, 6.609, 22.15], [5.475, 4.866, 22.527], [6.66, 8.204, 18.895], [1.427, 4.675, 18.872], [0.225, 8.366, 22.517], [3.954, 9.938, 18.025], [1.612, 9.747, 13.744], [1.598, 8.364, 21.047], [9.113, 8.674, 17.476], [8.283, 4.864, 22.579], [1.668, 5.722, 13.909], [0.224, 4.859, 22.525], [1.355, 7.948, 16.172], [1.142, 2.086, 13.962], [1.155, 6.622, 17.965], [2.628, 0.942, 17.334], [1.466, 1.268, 18.974], [6.847, 8.358, 21.049], [3.977, 2.321, 17.768], [2.711, 3.116, 20.767], [6.463, 1.407, 18.952], [1.396, 2.601, 16.786], [9.788, 5.968, 17.871], [0.186, 3.106, 20.569], [2.744, 0.857, 13.884], [7.965, 6.609, 20.757], [3.219, 7.268, 18.195], [5.432, 3.122, 20.568], [6.848, 1.363, 21.049], [2.71, 10.114, 20.756], [10.282, 10.049, 18.486], [5.474, 1.365, 22.516], [1.627, 7.774, 13.825], [5.887, 10.082, 18.366], [8.285, 8.356, 22.576], [0.654, 10.611, 16.743], [7.96, 3.115, 20.762], [3.034, 8.367, 22.574], [1.666, 2.664, 11.172], [4.181, 3.115, 22.153], [1.088, 8.458, 18.916], [1.595, 1.363, 21.049], [9.398, 1.306, 18.709], [3.034, 1.362, 22.575], [9.372, 3.245, 16.865], [0.183, 10.114, 20.563], [5.475, 8.364, 22.52], [3.405, 8.441, 16.532], [5.708, 3.224, 18.311], [3.034, 4.867, 22.584], [4.183, 6.614, 22.153], [8.128, 6.86, 17.728], [5.434, 10.109, 20.56], [6.642, 10.408, 16.618], [3.183, 10.327, 15.679], [6.343, 2.972, 16.401], [0.19, 6.609, 20.57], [7.124, 8.966, 14.486], [0.225, 1.358, 22.523], [7.957, 10.111, 20.767], [7.765, 2.419, 12.9], [4.304, 1.978, 14.683], [6.352, 7.258, 14.896], [10.163, 9.098, 15.695], [8.035, 4.175, 15.604], [6.824, 5.154, 18.735], [7.624, 6.115, 16.009], [9.094, 3.04, 14.289], [3.327, 0.776, 11.991], [5.113, 4.811, 13.352], [5.299, 7.588, 16.722], [6.789, 1.198, 14.366], [3.422, 7.258, 14.857], [8.995, 10.743, 15.288], [0.298, 2.806, 12.382], [2.774, 3.958, 17.52], [4.969, 7.416, 11.628]]}, "run_times": ["melt and quench of 2 cells with the learned potential PET-MAD, 64 runs (161 atoms): 2,047 to 5,762 s each on 4 vCPUs (AMD EPYC, Intel Xeon).", "r²SCAN relaxation, 128 runs (161 atoms): 95 to 1,109 s each on 16 vCPUs (AMD EPYC, Intel Xeon).", "HSE06 single point, 4 runs (161 atoms): 437 to 727 s each on 16 vCPUs (AMD EPYC, Intel Xeon)."]}